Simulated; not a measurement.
{"formula": "ScMgZrZn", "space_group": "P4mm", "property": "relaxed structure and formation energy", "method": {"name": "r²SCAN", "program": "dft", "known_error": "On alloys and other crystals with few anions or none in our tests, it missed measured formation enthalpies by 0.05 eV per atom and volumes by 1.5% on average. Its competing phases and elements may have used any of our builds. Put on one zero, their energies agreed within 0.13 meV per atom in nine of ten, but about one magnetic run in fifty ended in another state."}, "notes": ["A learned potential took the relaxation's first steps, and DFT finished it. No distortion of lower symmetry was looked for, except any that an order of spins or orbitals brings, so the crystal may be unstable against one.", "The hull is built from a list of measured and predicted phases of these elements, in the same method. Most of those were relaxed by a learned potential and then loosely by DFT, which in a few left the potential's cell as it was.", "In our tests the cohesive energies of 22 transition metals missed by 0.4 eV per atom on average, and a compound carries its elements' errors in proportion.", "The states at the Fermi level are averaged over about 0.1 eV.", "Our list of phases has no other structure of this formula, so none was compared."], "caution": "Some of these results are doubtful; see the notes after them.", "structure": {"cell": {"a": 3.328, "c": 7.406}, "sites": [["Sc", "1a", 0, 0, 0], ["Mg", "1b", 0.5, 0.5, 0.2778], ["Zr", "1a", 0, 0, 0.5519], ["Zn", "1b", 0.5, 0.5, 0.7833]], "relaxed_in": "r²SCAN", "before_relaxation": {"source": "a calculated one from the Alexandria database", "space_group": "P4mm", "cell": {"a": 3.28, "c": 7.7}, "sites": [["Sc", "1a", 0, 0, 0], ["Mg", "1b", 0.5, 0.5, 0.2781], ["Zr", "1a", 0, 0, 0.5531], ["Zn", "1b", 0.5, 0.5, 0.7824]]}}, "values": {"formation_energy_eV_per_atom": -0.16, "energy_above_hull_meV_per_atom": 55, "cohesive_energy_eV_per_atom": 3.39, "band_gap_eV": 0.0, "states_at_fermi_level_per_eV_per_atom": 0.51, "unenhanced_sommerfeld_coefficient_mJ_per_K2_per_mol_of_atoms": 1.2, "density_g_per_cm3": 4.57, "volume_Å3_per_atom": 20.51, "magnetic_order": "ferromagnetic", "kind_of_order_is_decided_in_this_method": true, "net_moment_μB_per_formula_unit": 0.46, "dimensions_of_bonding": 3, "is_polar": true, "nearest_neighbours_Å": {"Sc–Zn": 2.85, "Zr–Zn": 2.91, "Mg–Zr": 3.11}, "neighbours": {"Sc": "4 Zn at 2.85 Å, 4 Mg at 3.13 Å, 1 Zr at 3.32 Å and 4 Sc at 3.33 Å", "Mg": "4 Zr at 3.11 Å, 4 Sc at 3.13 Å and 4 Mg at 3.33 Å", "Zr": "4 Zn at 2.91 Å, 4 Mg at 3.11 Å, 1 Sc at 3.32 Å and 4 Zr at 3.33 Å", "Zn": "4 Sc at 2.85 Å, 4 Zr at 2.91 Å and 4 Zn at 3.33 Å"}, "shortest_distances_of_other_pairs_Å": {"Mg–Zn": 3.66}, "lowest_mixture_of_other_formulas": [{"formula": "MgZr", "space_group": "P4/nmm", "share_of_atoms": 0.5, "formation_energy_eV_per_atom": -0.023, "structure_is_from": "OQMD"}, {"formula": "ScZn", "space_group": "Pm-3m", "share_of_atoms": 0.5, "formation_energy_eV_per_atom": -0.407, "structure_is_from": "the Materials Project"}], "energy_above_that_mixture_meV_per_atom": 55}, "notes_on_the_results": {"notes": ["The formation energy is relative to hcp Sc (ferromagnetic in r²SCAN, unlike the real metal; the moments lower that metal by about 40 meV per Sc atom), hcp Mg, ω-Zr (lower in r²SCAN than its usual form) and hcp Zn.", "DFT often gives a metal weak moments that the real one lacks, so this one's may not be real."]}, "run_times": {"relaxation_and_ground_state": ["The learned potential PET-MAD, first guess at the structure, which DFT may not use (4 atoms): 19 s on 4 vCPUs (AMD EPYC).", "r²SCAN single point, 8 runs: from 8 s (4 atoms, 100 k-points, spin-polarised) to 72 s (8 atoms, 288 k-points, spin-polarised, light settings) on 4 vCPUs (AMD EPYC), summing to 4.5 min.", "r²SCAN single point (8 atoms, 1,350 k-points, spin-polarised): 16 s on 16 vCPUs (AMD EPYC).", "r²SCAN relaxation (4 atoms, 486 k-points, spin-polarised, 5 steps): 25 s on 4 vCPUs (AMD EPYC).", "r²SCAN relaxation, 3 runs (spin-polarised): from 33 s (4 atoms, 2,700 k-points, 5 steps) to 62 s (8 atoms, 1,350 k-points, 6 steps) on 16 vCPUs (AMD EPYC), summing to 2.1 min.", "r²SCAN single point with band energies (4 atoms, 2,700 k-points, bands at 228 k-points, spin-polarised): 18 s on 16 vCPUs (Intel Xeon).", "Together these used 64 vCPU-minutes."]}}